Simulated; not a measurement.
{"formula": "HfNb5Mo6", "space_group": "Immm", "property": "plasma frequency and Fermi velocity", "method": {"name": "r²SCAN", "program": "The DFT code and BoltzTraP2 26.3.1", "known_error": "In our tests on 28 metals, its plasma frequencies missed the measured ones by 13% in the median and were mostly too high, most of all in the magnets Fe and FeSn, at 1.7 and 2.6 times the measured."}, "notes": ["BoltzTraP2 interpolated the bands from 3306 irreducible k-points. The sums over the Fermi surface are at 300 K, without spin–orbit coupling. The plasma frequency is Drude's, unscreened. All electrons are taken to have one mean free path λ, which isn't calculated. Correlations that make electrons heavier are left out."], "values": {"plasma_frequency_eV": 7.15, "rms_fermi_velocity_1e5_m_per_s": 6.86, "resistivity_times_mean_free_path_1e-16_ohm_m2": 7.09, "lowest_plasma_frequency_eV": 6.52, "highest_plasma_frequency_eV": 7.84, "resistivity_times_mean_free_path_along_best_axis_1e-16_ohm_m2": 6.03, "resistivity_times_mean_free_path_along_worst_axis_1e-16_ohm_m2": 8.56}, "structure": {"cell": {"a": 4.573, "b": 6.47, "c": 13.698}, "sites": [["Hf", "2a", 0, 0, 0], ["Nb", "2d", 0.5, 0, 0.5], ["Nb", "4i", 0, 0, 0.3331], ["Nb", "4j", 0.5, 0, 0.1662], ["Mo", "4h", 0, 0.2443, 0.5], ["Mo", "8l", 0, 0.2528, 0.1689]], "relaxed_in": "r²SCAN", "starting_structure": "a calculated one from the Alexandria database"}, "ground_state": {"method": "r²SCAN", "program": "dft", "energy_above_hull_meV_per_atom": 37, "magnetic_order": "none"}, "notes_on_the_results": {"notes": ["The plasma frequency is 7.84 eV along b, 7.03 along c and 6.52 along a, with a root mean square of 7.15. On their own k-mesh, these sums have 0.70 states per eV and atom at the Fermi level.", "The resistivity times λ is 6.03 × 10⁻¹⁶ Ω m² along b, 7.12 along c and 8.56 along a, with a harmonic mean of 7.09."]}, "run_times": {"this_property": ["r²SCAN single point with band energies, 12 runs (12 atoms, 240 k-points): from 6 s (bands at 66 k-points) to 45 s (bands at 1,102 k-points) on 16 vCPUs (AMD EPYC), summing to 5.6 min.", "BoltzTraP2, band interpolation and Boltzmann transport, 4 runs (12 atoms, 14 bands): from 10 s (66 irreducible k-points) to 17 s (1,178 irreducible k-points) on 4 vCPUs (AMD EPYC), summing to 50 s.", "BoltzTraP2, band interpolation and Boltzmann transport (12 atoms, 14 bands, 3,306 irreducible k-points): 47 s on 32 vCPUs (Intel Xeon).", "Together these used 2.0 vCPU-hours."]}}